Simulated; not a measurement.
{"formula": "Ca2NiTe4O10Cl2", "space_group": "P-1", "property": "electronic permittivity and Born charges", "method": {"name": "HSE06 perturbation theory, with the ions held, on the structure from r²SCAN+U (U = 2.4 eV on Ni), in its magnetic order", "program": "dft", "known_error": "In our tests of HSE06 on 15 magnetic insulators, beside four in which it gave no value or didn't finish, the electronic permittivity was typically 6% from the measured one, and no crystal's mean error was much over 10%, except in two compounds of Eu, whose values were 20 and 51% too high."}, "notes": ["The indices and the reflectance, at normal incidence, hold well below the gap and above the vibrations, and the polarisability is by Clausius and Mossotti's relation. A single permittivity is a mean over directions, and the single index and the reflectance follow from the mean electronic permittivity. The principal indices are listed lowest first, and the birefringence is their spread.", "Tensors have x along a and y in the plane of a and b, and a Born tensor is that of the atom at its site's listed position, with a row for each direction of the field. An element's sites are numbered in the structure's order.", "The structure's stability wasn't tested in HSE06.", "The values leave out spin–orbit coupling.", "The remaining notes are on the crystal's structure and ground state.", "In our tests on oxides of divalent Mn or Ni, the gap in r²SCAN with a U was mostly too narrow, by up to 1.8 eV.", "r²SCAN+U can choose the wrong magnetic order, or give one to a crystal that really has none."], "caution": "The crystal's structure or ground state is in some doubt; see the notes after the results.", "structure": {"cell": {"a": 5.497, "b": 7.191, "c": 8.737, "alpha": 70.41, "beta": 79.45, "gamma": 77.47}, "sites": [["Ca", "2i", 0.1688, 0.0995, 0.6052], ["Ni", "1a", 0, 0, 0], ["Te", "2i", 0.3903, 0.1811, 0.1095], ["Te", "2i", 0.3895, 0.5856, 0.6484], ["Cl", "2i", 0.1125, 0.6372, 0.1437], ["O", "2i", 0.1117, 0.0556, 0.1849], ["O", "2i", 0.1669, 0.7972, 0.5394], ["O", "2i", 0.3321, 0.3991, 0.5246], ["O", "2i", 0.3501, 0.0438, 0.8728], ["O", "2i", 0.4503, 0.1797, 0.3236]], "relaxed_in": "r²SCAN+U (U = 2.4 eV on Ni)", "starting_structure": "a calculated one from the Open Quantum Materials Database"}, "values": {"electronic_permittivity": 3.74, "refractive_index": 1.93, "principal_refractive_indices": [1.814, 1.941, 2.036], "birefringence": 0.222, "reflectance_below_the_gap": 0.101, "electronic_polarisability_Å3_per_formula_unit": 35.9, "electronic_permittivity_tensor": [[3.82, 0.09, 0.12], [0.09, 3.91, 0.33], [0.12, 0.33, 3.48]], "born_charges_e": [{"site": "Ca", "mean": 2.71, "tensor": [[2.8, 0.08, -0.15], [-0.05, 2.58, -0.28], [0.01, -0.21, 2.76]]}, {"site": "Ni", "mean": 2.07, "tensor": [[2.53, 0.24, 0.41], [-0.11, 2.15, -0.03], [0.1, -0.25, 1.54]]}, {"site": "Te1", "mean": 3.73, "tensor": [[3.81, 0.13, 0.52], [0.26, 3.77, 1.5], [0.29, 1.02, 3.6]]}, {"site": "Te2", "mean": 3.95, "tensor": [[3.61, 0.54, 0.37], [0.59, 4.86, 0.91], [0.48, 1.45, 3.38]]}, {"site": "Cl", "mean": -1.47, "tensor": [[-1.59, 0.16, 0.13], [0.18, -1.64, 0.3], [0.11, 0.29, -1.17]]}, {"site": "O1", "mean": -1.87, "tensor": [[-2.71, -0.89, 0.43], [-0.49, -1.35, -0.07], [0.13, -0.01, -1.53]]}, {"site": "O2", "mean": -1.8, "tensor": [[-1.91, 0.72, -0.72], [0.47, -2.07, 0.51], [-0.46, 0.1, -1.43]]}, {"site": "O3", "mean": -2.0, "tensor": [[-1.44, -0.49, 0.33], [-0.27, -2.29, -1.27], [0.28, -0.82, -2.26]]}, {"site": "O4", "mean": -1.98, "tensor": [[-2.06, 0.47, -0.3], [0.47, -2.32, -0.35], [0.05, -0.76, -1.55]]}, {"site": "O5", "mean": -2.32, "tensor": [[-1.77, -0.84, -0.8], [-1.1, -2.61, -1.24], [-0.94, -0.94, -2.57]]}]}, "ground_state": {"method": "r²SCAN+U", "program": "dft", "energy_above_hull_meV_per_atom": 0, "magnetic_order": "ferromagnetic", "kind_of_order_is_decided_in_this_method": false}, "notes_on_the_results": {"notes": ["The remaining notes are on the crystal's structure and ground state.", "The magnetic order is undecided, since the lowest states are too close to rank with confidence.", "The gap depends on the order: in r²SCAN+U and on the same k-points, another state, with opposed spins and no net moment, has a gap that is 0.14 eV wider."]}, "run_times": {"this_property": ["HSE06 single point (19 atoms, 8 k-points, spin-polarised): 28 s on 16 vCPUs (Intel Xeon).", "HSE06 DFPT permittivity and Born charges with their ground state (19 atoms, 8 k-points, further k-points of its own for the field's response, spin-polarised): 12 min on 16 vCPUs (Intel Xeon).", "Together these used 3.2 vCPU-hours."]}}